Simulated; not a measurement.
{"formula": "Cu3ZnCo4O12", "space_group": "Im-3", "property": "orbital make-up of the electronic states", "method": {"name": "r²SCAN+U (U = 3 eV on Cu and 2.3 eV on Co), with Löwdin's projections of the states", "program": "our DFT code", "known_error": "In our tests on eleven compounds of Cr to Ni, VASP's U, which acts on other orbitals than our DFT code's, gave the d states 1 to 9 points more of the valence edge, in one made the lowest empty state another band's, and moved the d states' centre up by up to 0.4 eV and the anion's p down by up to 0.6 in the five where those were compared, while another choice of orbitals often changes a share by 10 to 60% of itself."}, "notes": ["Our DFT code projects the states on free atoms' orbitals, made orthogonal by Löwdin's method, and our own script averages over energy, so counts and shares are approximate.", "A shell's centre is the mean energy of the middle 80% of its filled states, over all its element's atoms, and its marks are the means around their 10% and 90% points. Its count includes its share of the bonds, so a formally empty shell has one too.", "What a shell has below the lowest energy that is counted, as in the 2s bands of N, O and F, is left out, so its count can be short.", "In our tests against measurement (in arXiv:1505.05245 and arXiv:2007.11150), r²SCAN put the d states of Zn and Cd 1.6 to 3.2 eV too high.", "Energies are from the Fermi level, and states are counted down to −12 eV, or −17 for Zn 3d. A shell may have gaps between its marks, so its centre is a mean and needn't be a level. Weight in a distant band can pull a mark far out, and the centre too.", "The U lowers the filled states of the shell that it acts on and raises the empty ones, so these figures depend on its size.", "Densities of states are of both spins, and are converged to about 5%, except beside narrow peaks and in dips. Those at the Fermi level are averaged over about 0.1 eV, so beside a steep edge they take in its tail.", "The rest of the states lies in shells that aren't named, such as most elements' outer s, or in no orbital, as between the atoms. Most metals' empty p shells aren't projected on, so their neighbours' counts and shares take in part of that weight.", "The remaining notes are on the crystal's structure and ground state.", "r²SCAN+U can choose the wrong magnetic order, or give one to a crystal that really has none."], "caution": "The crystal's structure or ground state is in some doubt; see the notes after the results.", "structure": {"cell": {"a": 7.044}, "sites": [["Cu", "6b", 0, 0.5, 0.5], ["Zn", "2a", 0, 0, 0], ["Co", "8c", 0.25, 0.25, 0.25], ["O", "24g", 0, 0.1734, 0.3052]], "relaxed_in": "r²SCAN+U (U = 3 eV on Cu and 2.3 eV on Co)", "starting_structure": "a calculated one from the Alexandria database"}, "values": {"filled_shells": {"Cu 3d": {"electrons_per_atom": 9.1, "centre_eV": -4.2, "lower_mark_eV": -6.3, "upper_mark_eV": -2.3}, "Zn 3d": {"electrons_per_atom": 10.0, "centre_eV": -5.54, "lower_mark_eV": -6.3, "upper_mark_eV": -4.7}, "Co 3d": {"electrons_per_atom": 7.1, "centre_eV": -2.85, "lower_mark_eV": -5.8, "upper_mark_eV": -0.7}, "O 2p": {"electrons_per_atom": 5.0, "centre_eV": -3.61, "lower_mark_eV": -6.5, "upper_mark_eV": -0.6}}, "states_at_the_fermi_level_per_eV_per_atom": 0.33, "mean_states_per_eV_per_atom_in_ranges_from_the_fermi_level": {"−1.5 to 0 eV": 0.73, "−0.3 to 0 eV": 0.67, "0 to 0.3 eV": 0.16, "0 to 1.5 eV": 0.23}, "shares_at_the_fermi_level_percent": {"O 2p": 68, "Co 3d": 29, "Cu 3d": 1, "the rest": 1}, "states_at_the_fermi_level_per_eV_per_atom_of_its_element": {"Cu 3d": 0.018, "Zn 3d": 0.02, "Co 3d": 0.48, "O 2p": 0.37}}, "ground_state": {"method": "r²SCAN+U", "program": "our DFT code", "energy_above_hull_meV_per_atom": 168, "magnetic_order": "ferrimagnetic", "kind_of_order_is_decided_in_this_method": false}, "notes_on_the_results": {"notes": ["Within 1.5 eV of the Fermi level the density of states, per eV and atom and averaged over about 0.1 eV, is highest (0.85) at −0.45 eV. Unaveraged, it is under 0.002, as in a gap or a very light band, from about +0.38 to +0.78 eV.", "The remaining notes are on the crystal's structure and ground state.", "The magnetic order is undecided, since the lowest states are too close to rank with confidence.", "The ground state's Fermi level lies about 0.3 eV below a gap of about 0.4 eV, with 1 hole between them for every 20 atoms.", "The crystal comes out as a metal with its U, which suits insulators: a U favours moments, and an order of charges or orbitals that would open a gap can be missed."]}, "run_times": {"this_property": ["Our DFT code, r²SCAN+U single point with density of states (20 atoms, 7×7×7 k-mesh, 13×13×13 k-mesh for the density of states, spin-polarised): 2.6 min on 16 vCPUs (Intel Xeon)."]}}